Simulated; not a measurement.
{"formula": "Ba2PtGa", "space_group": "P2_1/m", "property": "Bader charges", "method": {"name": "r²SCAN, with Bader's analysis of the density", "program": "our DFT code", "known_error": "In our tests on over 100 crystals, our DFT code's and VASP's mean charges of an element differed by 0.01 e in the median, and by about 0.3 e at most, in perchlorates, where our DFT code's match a calculation with all the electrons."}, "notes": ["Sites are numbered by element in the order of the structure's list, and are given only where an element's atoms differ by 0.05 e or more.", "A Bader charge is not an oxidation state: in a salt it's usually smaller, and in an alloy it also counts how the atoms share the space.", "Our own script averages the atoms' charges, and gives any maximum of the density on a bond between two like atoms of a non-metal or metalloid to those atoms.", "Electrons between the atoms, as in an electride, count as an atom's unless the density has a maximum there.", "The values leave out spin–orbit coupling."], "caution": "The crystal's structure or ground state is in some doubt; see the notes after the results.", "values": {"mean_charges_e": {"Ba": 1.12, "Pt": -1.62, "Ga": -0.62}, "charges_of_unlike_sites_e": {"Ba1": 1.08, "Ba2": 1.16}, "mean_basin_volumes_Å3": {"Ba": 31.6, "Pt": 37.1, "Ga": 30.2}}, "structure": {"cell": {"a": 6.227, "b": 4.59, "c": 9.363, "beta": 102.93}, "sites": [["Ba", "2e", 0.2171, 0.25, 0.4388], ["Ba", "2e", 0.7242, 0.25, 0.9184], ["Pt", "2e", 0.179, 0.25, 0.7803], ["Ga", "2e", 0.6842, 0.25, 0.2698]], "relaxed_in": "r²SCAN", "starting_structure": "a calculated one from the Alexandria database"}, "ground_state": {"method": "r²SCAN", "program": "our DFT code", "energy_above_hull_meV_per_atom": 50, "magnetic_order": "none"}, "notes_on_the_results": {"notes": ["The remaining notes are on the crystal's structure and ground state.", "Another structure of this formula, one from Alexandria in space group R3m, lies 25 meV per atom below the crystal."]}, "run_times": {"this_property": ["Our DFT code, r²SCAN single point with Bader charges (8 atoms, 336 k-points): 18 s on 16 vCPUs (AMD EPYC)."]}}